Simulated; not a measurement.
{"series": "On ZnF₂(110), MCl₃ hands one Cl to one Zn atom, and leaves with one of the surface's halogen atoms", "what_changes": "the central atom M", "about": "These values are gathered from the members' own records, and the series may have further members that aren't given here. A pair of members is compared in the methods that have both. The methods disagree on it if two put it in opposite orders, each by more than any stated margin, and it's otherwise too close to tell if one is within that margin. Signs are counted likewise. A percentage is null where the mean size is within the margin. Agreement between methods doesn't show that they're right.", "quantities": [{"quantity": "the largest rise on the whole way from the reactants to the products, any desorption included, in eV", "methods_and_checks": ["A model of a step in thermal atomic layer etching. Materials and reagents are varied systematically, so this pair needn't be a known or workable etch. A star marks what is bound to the surface. Each gas is the one written molecule, though some would condense or form dimers, as those of Al and Ga do strongly. Plane-wave PAW DFT on slabs in the DFT code, with no zero-point terms. A learned potential proposed the structures, r²SCAN+rVV10 converged them, and any other method is a single point on those. This sort missed our check against the temperatures at which chlorosilanes begin to exchange Cl for F on fluoride powders, which tests only an order. Over 14 cases, the path's highest point over the free reagent in r²SCAN+rVV10 put 16 of 22 like pairs (73%) in the measured order, where the mark was 75% and chance gives 50%. No other reagent or sort of surface was tested. Si(CH₃)₄, which doesn't react, lay above SiCl₄ on 5 of the 5 fluorides that have both values, where the mark was 5 of 6. No single step's measured barrier was found. RPBE has no dispersion term, so can put a state that dispersion binds, as it does a large adsorbed molecule, far too high. The methods' agreement is therefore also counted without it. A search with twice the effort and another seed led DFT to a highest saddle or a product over 0.1 eV lower in 8 of 28 repeated cases (by up to 1.19 eV), and to another sort of outcome in 3. On bare oxides alone, it found a lower one in 4 of 7. "], "members": [{"member": "Al", "note": "F* + AlCl₃ → Cl* + AlFCl₂. Al goes to a bridging F that isn't bonded to that Zn atom. In r²SCAN+rVV10 it is the leaving molecule's desorption (with any later settling of the surface), after the exchange, from the most strongly bound state that a separate search found, into which no path was calculated. Along the path alone it's 2.41 eV. No saddle was found on its path.", "r²SCAN+rVV10": 2.98, "HSE06-D3(BJ)": 2.83, "rev-vdW-DF2": 2.36, "RPBE": 1.03, "ωB97M-V": 2.82}, {"member": "B", "note": "F* + BCl₃ → Cl* + BFCl₂. B goes to a bridging F that isn't bonded to that Zn atom. In r²SCAN+rVV10 it is the leaving molecule's desorption (with any later settling of the surface), after the exchange, from the most strongly bound state that was found, into which no path was calculated. Along the path alone it's 0.49 eV. No saddle was found on its path.", "r²SCAN+rVV10": 1.54, "HSE06-D3(BJ)": 1.46, "rev-vdW-DF2": 1.19, "RPBE": 0.2, "ωB97M-V": 1.42}, {"member": "Ga", "note": "F* + GaCl₃ → Cl* + GaFCl₂. Ga goes to a bridging F that isn't bonded to that Zn atom. In r²SCAN+rVV10 it is the leaving molecule's desorption (with any later settling of the surface), after the exchange, from the most strongly bound state that a separate search found, into which no path was calculated. Along the path alone it's 2.25 eV. No saddle was found on its path.", "r²SCAN+rVV10": 2.55, "HSE06-D3(BJ)": 2.28, "rev-vdW-DF2": 1.89, "RPBE": 0.7, "ωB97M-V": 2.38}], "agreement": {"margin": 0.03, "all methods but RPBE": {"on_each_member's_sign": {"agree": 3, "disagree": 0}, "on_each_pair's_order": {"agree": 3, "disagree": 0}}, "all methods": {"on_each_member's_sign": {"agree": 3, "disagree": 0}, "on_each_pair's_order": {"agree": 3, "disagree": 0}}, "HSE06-D3(BJ) against r²SCAN+rVV10": {"on_each_member's_sign": {"agree": 3, "disagree": 0}, "on_each_pair's_order": {"agree": 3, "disagree": 0}, "mean_difference": -0.167, "mean_absolute_difference_as_percent_of_the_mean_size": 7.1, "mean_absolute_difference_in_changes_between_members_as_percent_of_their_mean_size": 13.2}, "rev-vdW-DF2 against r²SCAN+rVV10": {"on_each_member's_sign": {"agree": 3, "disagree": 0}, "on_each_pair's_order": {"agree": 3, "disagree": 0}, "mean_difference": -0.543, "mean_absolute_difference_as_percent_of_the_mean_size": 23.1, "mean_absolute_difference_in_changes_between_members_as_percent_of_their_mean_size": 21.5}, "ωB97M-V against r²SCAN+rVV10": {"on_each_member's_sign": {"agree": 3, "disagree": 0}, "on_each_pair's_order": {"agree": 3, "disagree": 0}, "mean_difference": -0.15, "mean_absolute_difference_as_percent_of_the_mean_size": 6.4, "mean_absolute_difference_in_changes_between_members_as_percent_of_their_mean_size": 3.5}, "RPBE against r²SCAN+rVV10": {"on_each_member's_sign": {"agree": 3, "disagree": 0}, "on_each_pair's_order": {"agree": 3, "disagree": 0}, "mean_difference": -1.71, "mean_absolute_difference_as_percent_of_the_mean_size": 72.7, "mean_absolute_difference_in_changes_between_members_as_percent_of_their_mean_size": 42.4}}}, {"quantity": "the adsorption energy, in eV", "methods_and_checks": ["A model of a step in thermal atomic layer etching. Materials and reagents are varied systematically, so this pair needn't be a known or workable etch. A star marks what is bound to the surface. Each gas is the one written molecule, though some would condense or form dimers, as those of Al and Ga do strongly. Plane-wave PAW DFT on slabs in the DFT code, with no zero-point terms. A learned potential proposed the structures, r²SCAN+rVV10 converged them, and any other method is a single point on those. This sort missed our check against the temperatures at which chlorosilanes begin to exchange Cl for F on fluoride powders, which tests only an order. Over 14 cases, the path's highest point over the free reagent in r²SCAN+rVV10 put 16 of 22 like pairs (73%) in the measured order, where the mark was 75% and chance gives 50%. No other reagent or sort of surface was tested. Si(CH₃)₄, which doesn't react, lay above SiCl₄ on 5 of the 5 fluorides that have both values, where the mark was 5 of 6. No single step's measured barrier was found. RPBE has no dispersion term, so can put a state that dispersion binds, as it does a large adsorbed molecule, far too high. The methods' agreement is therefore also counted without it. A search with twice the effort and another seed led DFT to a highest saddle or a product over 0.1 eV lower in 8 of 28 repeated cases (by up to 1.19 eV), and to another sort of outcome in 3. On bare oxides alone, it found a lower one in 4 of 7. "], "members": [{"member": "Al", "note": "F* + AlCl₃ → Cl* + AlFCl₂. The gas is bound as an adduct, by its Al to the surface's F.", "r²SCAN+rVV10": -2.89, "HSE06-D3(BJ)": -2.73, "rev-vdW-DF2": -2.4, "RPBE": -1.06, "ωB97M-V": -2.82}, {"member": "B", "note": "F* + BCl₃ → Cl* + BFCl₂. The gas is bound as an adduct, by its B to the surface's F.", "r²SCAN+rVV10": -1.35, "HSE06-D3(BJ)": -1.25, "rev-vdW-DF2": -1.06, "RPBE": 0.0, "ωB97M-V": -1.29}, {"member": "Ga", "note": "F* + GaCl₃ → Cl* + GaFCl₂. The gas is bound as an adduct, by its Ga to the surface's F.", "r²SCAN+rVV10": -2.16, "HSE06-D3(BJ)": -1.91, "rev-vdW-DF2": -1.63, "RPBE": -0.3, "ωB97M-V": -2.04}], "agreement": {"margin": 0.03, "all methods but RPBE": {"on_each_member's_sign": {"agree": 3, "disagree": 0}, "on_each_pair's_order": {"agree": 3, "disagree": 0}}, "all methods": {"on_each_member's_sign": {"agree": 2, "disagree": 0, "too_close_to_tell": 1}, "on_each_pair's_order": {"agree": 3, "disagree": 0}}, "HSE06-D3(BJ) against r²SCAN+rVV10": {"on_each_member's_sign": {"agree": 3, "disagree": 0}, "on_each_pair's_order": {"agree": 3, "disagree": 0}, "mean_difference": 0.17, "mean_absolute_difference_as_percent_of_the_mean_size": 8.0, "mean_absolute_difference_in_changes_between_members_as_percent_of_their_mean_size": 9.7}, "rev-vdW-DF2 against r²SCAN+rVV10": {"on_each_member's_sign": {"agree": 3, "disagree": 0}, "on_each_pair's_order": {"agree": 3, "disagree": 0}, "mean_difference": 0.437, "mean_absolute_difference_as_percent_of_the_mean_size": 20.5, "mean_absolute_difference_in_changes_between_members_as_percent_of_their_mean_size": 15.6}, "ωB97M-V against r²SCAN+rVV10": {"on_each_member's_sign": {"agree": 3, "disagree": 0}, "on_each_pair's_order": {"agree": 3, "disagree": 0}, "mean_difference": 0.0833, "mean_absolute_difference_as_percent_of_the_mean_size": 3.9, "mean_absolute_difference_in_changes_between_members_as_percent_of_their_mean_size": 3.9}, "RPBE against r²SCAN+rVV10": {"on_each_member's_sign": {"agree": 2, "disagree": 0, "too_close_to_tell": 1}, "on_each_pair's_order": {"agree": 3, "disagree": 0}, "mean_difference": 1.68, "mean_absolute_difference_as_percent_of_the_mean_size": 78.8, "mean_absolute_difference_in_changes_between_members_as_percent_of_their_mean_size": 33.1}}}, {"quantity": "the reaction energy, in eV", "methods_and_checks": ["A model of a step in thermal atomic layer etching. Materials and reagents are varied systematically, so this pair needn't be a known or workable etch. A star marks what is bound to the surface. Each gas is the one written molecule, though some would condense or form dimers, as those of Al and Ga do strongly. Plane-wave PAW DFT on slabs in the DFT code, with no zero-point terms. A learned potential proposed the structures, r²SCAN+rVV10 converged them, and any other method is a single point on those. This sort missed our check against the temperatures at which chlorosilanes begin to exchange Cl for F on fluoride powders, which tests only an order. Over 14 cases, the path's highest point over the free reagent in r²SCAN+rVV10 put 16 of 22 like pairs (73%) in the measured order, where the mark was 75% and chance gives 50%. No other reagent or sort of surface was tested. Si(CH₃)₄, which doesn't react, lay above SiCl₄ on 5 of the 5 fluorides that have both values, where the mark was 5 of 6. No single step's measured barrier was found. RPBE has no dispersion term, so can put a state that dispersion binds, as it does a large adsorbed molecule, far too high. The methods' agreement is therefore also counted without it. A search with twice the effort and another seed led DFT to a highest saddle or a product over 0.1 eV lower in 8 of 28 repeated cases (by up to 1.19 eV), and to another sort of outcome in 3. On bare oxides alone, it found a lower one in 4 of 7. "], "members": [{"member": "Al", "note": "F* + AlCl₃ → Cl* + AlFCl₂.", "r²SCAN+rVV10": -0.49, "HSE06-D3(BJ)": -0.45, "rev-vdW-DF2": -0.53, "RPBE": -0.29, "ωB97M-V": -0.52}, {"member": "B", "note": "F* + BCl₃ → Cl* + BFCl₂.", "r²SCAN+rVV10": -0.86, "HSE06-D3(BJ)": -0.84, "rev-vdW-DF2": -0.84, "RPBE": -0.62, "ωB97M-V": -0.91}, {"member": "Ga", "note": "F* + GaCl₃ → Cl* + GaFCl₂.", "r²SCAN+rVV10": 0.1, "HSE06-D3(BJ)": 0.13, "rev-vdW-DF2": 0.05, "RPBE": 0.25, "ωB97M-V": 0.07}], "agreement": {"margin": 0.03, "all methods but RPBE": {"on_each_member's_sign": {"agree": 3, "disagree": 0}, "on_each_pair's_order": {"agree": 3, "disagree": 0}}, "all methods": {"on_each_member's_sign": {"agree": 3, "disagree": 0}, "on_each_pair's_order": {"agree": 3, "disagree": 0}}, "HSE06-D3(BJ) against r²SCAN+rVV10": {"on_each_member's_sign": {"agree": 3, "disagree": 0}, "on_each_pair's_order": {"agree": 3, "disagree": 0}, "mean_difference": 0.03, "mean_absolute_difference_as_percent_of_the_mean_size": 6.2, "mean_absolute_difference_in_changes_between_members_as_percent_of_their_mean_size": 2.1}, "rev-vdW-DF2 against r²SCAN+rVV10": {"on_each_member's_sign": {"agree": 3, "disagree": 0}, "on_each_pair's_order": {"agree": 3, "disagree": 0}, "mean_difference": -0.0233, "mean_absolute_difference_as_percent_of_the_mean_size": 7.6, "mean_absolute_difference_in_changes_between_members_as_percent_of_their_mean_size": 7.3}, "ωB97M-V against r²SCAN+rVV10": {"on_each_member's_sign": {"agree": 3, "disagree": 0}, "on_each_pair's_order": {"agree": 3, "disagree": 0}, "mean_difference": -0.0367, "mean_absolute_difference_as_percent_of_the_mean_size": 7.6, "mean_absolute_difference_in_changes_between_members_as_percent_of_their_mean_size": 2.1}, "RPBE against r²SCAN+rVV10": {"on_each_member's_sign": {"agree": 3, "disagree": 0}, "on_each_pair's_order": {"agree": 3, "disagree": 0}, "mean_difference": 0.197, "mean_absolute_difference_as_percent_of_the_mean_size": 40.7, "mean_absolute_difference_in_changes_between_members_as_percent_of_their_mean_size": 9.4}}}]}